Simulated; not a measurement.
{"formula": "CaGa2Se4", "space_group": "Fddd", "property": "spin–orbit splittings at the band edges", "method": {"name": "r²SCAN with spin–orbit coupling", "program": "dft", "known_error": "In our tests on 11 semiconductors with no atom heavier than tellurium, r²SCAN's split-off energies were typically 5% under the measured ones (in Carrier and Wei, arXiv:cond-mat/0403409), while its gaps are usually too narrow, and its spin splittings have had only one test against measurement (Sakano et al., arXiv:1205.3005)."}, "notes": ["The bands, and so the gap, were made self-consistent with spin–orbit coupling, with no atom moved.", "The crystal has an inversion, which with time reversal keeps every level twofold, so no band's spins are split.", "Coordinates of k are in the reciprocal axes of the conventional cell.", "The remaining notes are on the crystal's structure and ground state.", "The gap in r²SCAN is typically 20 to 30% too narrow, by our tests."], "structure": {"origin_choice": 2, "cell": {"a": 12.737, "b": 21.107, "c": 21.213}, "sites": [["Ca", "8a", 0.125, 0.125, 0.125], ["Ca", "8b", 0.125, 0.125, 0.625], ["Ca", "16g", 0.125, 0.125, 0.3729], ["Ga", "32h", 0.0848, 0.3044, 0.2497], ["Ga", "32h", 0.1237, 0.2612, 0.7506], ["Se", "32h", 0.0021, 0.0932, 0.2486], ["Se", "32h", 0.016, 0.083, 0.7514], ["Se", "32h", -0.0016, 0.2502, 0.1631], ["Se", "32h", 0.0016, 0.2501, 0.6636]], "relaxed_in": "r²SCAN", "starting_structure": "a measured one from the Crystallography Open Database"}, "values": {"r²SCAN_gap_without_the_coupling_eV": 2.45, "r²SCAN_gap_with_the_coupling_eV": 2.39, "valence_top_at": "near k = (0, 0.67, 0)", "conduction_bottom_at": "near k = (0, 0.33, 0)", "valence_spin_splitting_meV": 0, "valence_spin_splitting_coefficient_α_eV_Å": 0, "conduction_spin_splitting_meV": 0, "conduction_spin_splitting_coefficient_α_eV_Å": 0}, "ground_state": {"method": "r²SCAN", "program": "dft", "energy_above_hull_meV_per_atom": 0, "magnetic_order": "none"}, "notes_on_the_results": {"notes": ["Without the coupling, neither edge is a threefold level that lies clear of the other bands, so no split-off energy is given.", "The remaining notes are on the crystal's structure and ground state.", "An estimate puts this formula's other structure higher. It rests on a stored DFT result in the DFT code's r²SCAN+rVV10, shifted by a fit to the scale of the DFT code's r²SCAN. Only the shift depends on a structure that a learned potential relaxed."]}, "run_times": {"this_property": ["r²SCAN+SOC single point with band energies (56 atoms, 2×2×2 k-mesh, with a search for the band edges over many further k-points): 2.7 min on 16 vCPUs (AMD EPYC)."]}}